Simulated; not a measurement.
{"formula": "Tl2(HF2)2F", "space_group": "P-1", "property": "relaxed structure and formation energy", "method": {"name": "r²SCAN", "program": "our DFT code", "known_error": "On oxides and halides in our tests, it missed measured formation enthalpies by 0.07 eV per atom and volumes by 1% on average. Its competing phases and elements may have used any of our builds. Put on one zero, their energies agreed within 0.13 meV per atom in nine of ten, but about one magnetic run in fifty ended in another state."}, "notes": ["The values with spin–orbit coupling rest on a further run, with no atom moved. All the others leave it out. In our tests on six compounds, our DFT code and VASP differed by 0.01 eV per atom on average in the coupling's effect on the formation energy.", "The hull is built from a list of measured and predicted phases of these elements, in the same method. Most of those were relaxed by a learned potential and then loosely by DFT, which in a few left the potential's cell as it was.", "Without spin–orbit coupling, which lowers free atoms of Tl, Pb, Bi and Po, the cohesive energy is too high.", "The formation energy leaves out zero-point energy, which matters with so much hydrogen.", "A label such as Tl1 counts that element's sites, in the structure's order.", "The formation energy is relative to hcp Tl, H₂ molecules and F₂ molecules.", "Our list of phases has no other structure of this formula, so none was compared.", "The gap of a halide in r²SCAN is typically 25 to 35% too narrow, by our tests."], "structure": {"cell": {"a": 5.94, "b": 6.793, "c": 7.503, "alpha": 82.69, "beta": 68.26, "gamma": 85.98}, "sites": [["Tl", "2i", 0.1332, 0.5647, 0.2151], ["Tl", "2i", 0.3789, 0.8749, 0.6541], ["H", "1a", 0, 0, 0], ["H", "1b", 0, 0, 0.5], ["H", "1d", 0.5, 0, 0], ["H", "1h", 0.5, 0.5, 0.5], ["F", "2i", 0.0713, 0.8424, 0.5235], ["F", "2i", 0.0808, 0.0777, 0.8479], ["F", "2i", 0.1952, 0.6353, 0.8422], ["F", "2i", 0.3627, 0.3933, 0.4971], ["F", "2i", 0.4831, 0.1258, 0.0918]], "relaxed_in": "r²SCAN", "before_relaxation": {"source": "a calculated one from the Alexandria database", "space_group": "P-1", "cell": {"a": 6.289, "b": 6.897, "c": 7.547, "alpha": 82.34, "beta": 68.86, "gamma": 86.8}, "sites": [["Tl", "2i", 0.1213, 0.5721, 0.2176], ["Tl", "2i", 0.3751, 0.8759, 0.6566], ["H", "1a", 0, 0, 0], ["H", "1b", 0, 0, 0.5], ["H", "1d", 0.5, 0, 0], ["H", "1h", 0.5, 0.5, 0.5], ["F", "2i", 0.0935, 0.8524, 0.5089], ["F", "2i", 0.0939, 0.0781, 0.8492], ["F", "2i", 0.1862, 0.638, 0.8452], ["F", "2i", 0.3794, 0.3938, 0.478], ["F", "2i", 0.4927, 0.1292, 0.0848]]}}, "values": {"formation_energy_eV_per_atom": -1.823, "energy_above_hull_meV_per_atom": 45, "cohesive_energy_eV_per_atom": 3.29, "band_gap_eV": 2.85, "gap_is_direct": false, "least_direct_gap_eV": 3.04, "density_g_per_cm3": 6.02, "volume_Å3_per_atom": 15.49, "magnetic_order": "none", "formation_energy_with_spin_orbit_eV_per_atom": -1.788, "band_gap_with_spin_orbit_eV": 2.86, "least_direct_gap_with_spin_orbit_eV": 3.06, "dimensions_of_bonding": 3, "is_polar": false, "nearest_neighbours_Å": {"H–F": 1.13, "Tl–F": 2.09}, "neighbours": {"Tl1": "6 F at 2.64 to 3.07 Å [2 more F at 3.21 to 3.24 Å]", "Tl2": "5 F at 2.09 to 2.41 Å and 1 Tl at 2.68 Å", "H1, H2, H3 and H4": "2 F at 1.13 to 1.14 Å (180° apart)", "F1": "1 H at 1.14 Å and 2 Tl at 2.40 and 3.07 Å (Tl–F–Tl 123°)", "F2": "1 H at 1.13 Å and 2 Tl at 2.33 and 2.73 Å (Tl–F–Tl 135°)", "F3": "3 Tl (1 at 2.09, 1 at 2.64 and 1 at 2.67 Å)", "F4": "1 H at 1.14 Å and 3 Tl (1 at 2.41, 1 at 2.96 and 1 at 3.00 Å)", "F5": "1 H at 1.14 Å and 1 Tl at 2.34 Å"}, "lowest_mixture_of_other_formulas": [{"formula": "TlH2F3", "space_group": "P2_12_12_1", "share_of_atoms": 0.667, "formation_energy_eV_per_atom": -1.793, "structure_is_by_analogy": true}, {"formula": "TlF2", "space_group": "C2/c", "share_of_atoms": 0.333, "formation_energy_eV_per_atom": -2.018, "structure_is_from": "OQMD"}], "energy_above_that_mixture_meV_per_atom": 45}, "notes_on_the_results": {"notes": ["DFT reaches this structure both by itself and after a learned potential has taken the relaxation's first steps. No distortion of lower symmetry was looked for, except any that an order of spins or orbitals brings, so the crystal may be unstable against one.", "Through its 6 F, Tl1 shares edges with 2 Tl, and corners with 6 Tl (Tl–F–Tl 105 to 136°). Through its 5 F, Tl2 shares corners with 6 Tl (Tl–F–Tl 105 to 136°).", "The relaxed crystal is itself among the listed phases, one from Alexandria.", "No moments survive from a start with parallel spins.", "The band gap is indirect, from the zone-boundary point k = (0, 0.5, 0) to the zone-boundary point k = (0, 0.5, 0.5). The least direct gap lies at a point near k = (0.47, 0.49, 0.41). Here k is in the reciprocal axes of the conventional cell."]}, "run_times": {"relaxation_and_ground_state": ["The learned potential PET-MAD, first guess at the structure, which DFT may not use (18 atoms): 17 s on 4 vCPUs (Intel Xeon).", "Our DFT code, r²SCAN single point, 2 runs (18 atoms, 36 k-points, spin-polarised): 4 to 19 s each on 16 vCPUs.", "Our DFT code, r²SCAN single point (18 atoms, 24 k-points): 7 s on 4 vCPUs (Intel Xeon).", "Our DFT code, r²SCAN relaxation, 3 runs (18 atoms): from 7 s (24 k-points, 9 steps) to 20 s (36 k-points, 13 steps) on 16 vCPUs, summing to 42 s.", "Our DFT code, r²SCAN single point with band energies, 3 runs (18 atoms, 36 k-points): from 4 s (bands at 30 k-points) to 14 s (bands at 66 k-points) on 16 vCPUs, summing to 30 s.", "Our DFT code, r²SCAN+SOC single point with band energies (18 atoms, 24 k-points, bands at 15 k-points): 7 s on 16 vCPUs (AMD EPYC).", "Together these used 29 vCPU-minutes."]}}